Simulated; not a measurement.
{"formula": "SrIn2O4", "space_group": "Pnma", "property": "the gap and the moments in a hybrid functional", "method": {"name": "a hybrid functional, starting from the crystal as relaxed in r²SCAN", "program": "dft", "settings": {"hybrid": "B3LYP"}, "run_in": "B3LYP", "as_run": ["The DFT code calculated the crystal as relaxed in r²SCAN, with no atom moved, in B3LYP, which has 20% exact exchange at every range, with parameters fitted to molecules."], "in_general": "Bands and any moments are made self-consistent in the hybrid from the ground state's magnetic order, with atoms held and without spin–orbit coupling. The less a crystal screens, the more exact exchange it needs. In our tests against 125 nonmagnetic solids' measured gaps, HSE06 was mostly nearer where PBE0 gave under 5 eV, which averaged 0.5 too wide. PBE0 was nearer above. Beyond 6.5 eV both fell short. The DFT code gives the levels and the moments, and our own scripts find the band edges among them."}, "notes": ["The DFT code calculated the crystal as relaxed in r²SCAN, with no atom moved, in B3LYP, which has 20% exact exchange at every range, with parameters fitted to molecules."], "values": {"band_gap_by_B3LYP_in_eV": 3.8}, "structure": {"cell": {"a": 9.85, "b": 3.276, "c": 11.531}, "sites": [["Sr", "4c", 0.2442, 0.25, 0.1526], ["In", "4c", 0.0695, 0.25, 0.3887], ["In", "4c", 0.0812, 0.25, 0.8939], ["O", "4c", 0.0805, 0.25, 0.5745], ["O", "4c", 0.2933, 0.25, 0.8334], ["O", "4c", 0.3792, 0.25, 0.5211], ["O", "4c", 0.4773, 0.25, 0.2828]], "relaxed_in": "r²SCAN", "starting_structure": "a measured one from the Crystallography Open Database"}, "notes_on_the_results": {"notes": ["Band gap (B3LYP): 3.80 eV, indirect, from a point near k = (0, 0.19, 0.41) to Γ. The least direct gap is 3.85 eV, at Γ. r²SCAN's own gap is 2.59 eV, and its least direct gap is 2.65 eV. Here k is in the reciprocal axes of the conventional cell."]}, "run_times": {"this_calculation": ["B3LYP single point with band energies (28 atoms, 24 k-points, bands at 7 k-points): 55 s on 16 vCPUs (Intel Xeon)."]}}